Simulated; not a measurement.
{"formula": "Pr2Te4O11", "space_group": "C2/c", "property": "refractive index and optical absorption", "method": {"name": "r²SCAN by independent particles, moved to HSE06's gap, without excitons, local fields, phonons or spin–orbit coupling", "program": "our DFT code"}, "notes": ["Local fields, which are strong in a molecule or a molecular ion, would lower the index most along its bonds, and can halve the birefringence. If p, d or f levels of Te form a band edge, spin–orbit coupling mixes them, which can brighten a weak or forbidden transition, though not one that parity forbids. The 4f electrons of Pr are held in the core, so every transition from or to them is missing, and the real crystal can absorb light below these onsets.", "Coordinates of k are in the reciprocal axes of the conventional cell.", "The remaining notes are on the crystal's structure and ground state.", "Pr is calculated as trivalent, with its 4f electrons held in the core, so their moment and levels are left out. Its PAW file is pslibrary's, regenerated with an added f projector that was set by agreement with VASP.", "Pr's filled 4f level can really lie above the anions' bands, and narrow the gap greatly.", "The gap in r²SCAN is usually too narrow, unless a real 4f level lies inside it.", "The ground state's values with spin–orbit coupling are our DFT code's without it, plus the changes that VASP finds in r²SCAN, since our DFT code can't add it with our PAW files that hold 4f electrons in the core."], "values": {"refractive_index_at_long_wavelengths": 2.05, "electronic_permittivity": 4.21, "refractive_index_at_589_nm": 2.11, "refractive_index_at_589_nm_by_polarisation": {"at 46° from c": 1.98, "along b": 2.12, "at 31° from a": 2.22}, "birefringence_at_long_wavelengths": 0.216, "birefringence_at_589_nm": 0.242, "abbe_number": 27, "onset_of_direct_absorption_at_1_per_μm_eV": 4.85, "onset_above_band_gap_eV": 0.18, "onset_of_direct_absorption_at_10_per_μm_eV": 4.97, "direct_absorption_at_589_nm_per_μm": 0, "efficiency_of_an_ideal_solar_cell_0.5_μm_thick_by_direct_absorption_percent": 0.0}, "structure": {"cell": {"a": 12.756, "b": 5.283, "c": 16.475, "beta": 105.44}, "sites": [["Pr", "8f", 0.1178, 0.2449, 0.0375], ["Te", "8f", 0.1184, 0.2261, 0.7011], ["Te", "8f", 0.1319, 0.2205, 0.3727], ["O", "4e", 0, 0.6522, 0.25], ["O", "8f", 0.0255, 0.0953, 0.6008], ["O", "8f", 0.0734, 0.3765, 0.4531], ["O", "8f", 0.1456, 0.45, 0.1716], ["O", "8f", 0.2073, 0.0389, 0.9421], ["O", "8f", 0.2515, 0.4312, 0.3727]], "relaxed_in": "r²SCAN", "starting_structure": "a measured one from the Crystallography Open Database"}, "ground_state": {"method": "r²SCAN", "program": "our DFT code", "energy_above_hull_meV_per_atom": 0, "magnetic_order_without_4f_moments": "none"}, "notes_on_the_results": {"notes": ["Every transition is moved up by 0.81 eV, which makes the least direct gap 4.84 eV, as in HSE06. The band gap in HSE06 is 4.66 eV, and without phonons nothing is absorbed between the two.", "The transition across r²SCAN's least direct gap, at a point near k = (1, 0.34, 0), is weak: its Kane energy 2|p|²/m is 0.43 eV, as a mean over polarisations. The first transition at that point whose mean Kane energy is 1 eV or more lies 1.18 eV higher.", "The polarisations' onsets lie close together: their spread, from where one reaches 1 per μm to where all do, is 0.07 eV.", "Up to 12 eV, the mean ε₂, smoothed, has peaks of 5.3 at 6.5 eV, 5.7 at 7.4 eV and 4.7 at 9.7 eV.", "The onsets share the error of HSE06's gap. In our tests on crystals other than halides to which it gave 4 to 6 eV, HSE06 missed 14 measured band gaps by 0.4 eV on average, nearly always too narrow, and 28 edges of absorption by as much, either way."], "on_the_method": {"known_error": "We have no test with 4f electrons held in the core, and in our tests on 54 other crystals with direct gaps over 1.2 eV, it missed the refractive index measured below the gap by 3% on average."}}, "run_times": {"this_property": ["Our DFT code, HSE06 single point with band energies (34 atoms, 15 k-points, bands at 10 k-points): 6.1 min on 16 vCPUs (AMD EPYC).", "Our DFT code, r²SCAN single point with independent-particle optics, 2 runs (34 atoms, 36 k-points): 15 s (1 k-point for the optics, 82 empty bands) and 8.7 min (130 empty bands) on 16 vCPUs.", "Together these used 4.0 vCPU-hours."]}}